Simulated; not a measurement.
{"formula": "Pd2PtSn", "space_group": "F-43m", "property": "Bader charges", "method": {"name": "r²SCAN, with Bader's analysis of the density", "program": "our DFT code", "known_error": "In our tests on over 100 crystals, our DFT code's and VASP's mean charges of an element differed by 0.01 e in the median, and by about 0.3 e at most, in perchlorates, where our DFT code's match a calculation with all the electrons."}, "notes": ["Sites are numbered by element in the order of the structure's list, and are given only where an element's atoms differ by 0.05 e or more.", "A Bader charge is not an oxidation state: in a salt it's usually smaller, and in an alloy it also counts how the atoms share the space.", "Our own script averages the atoms' charges, and gives any maximum of the density on a bond between two like atoms of a non-metal or metalloid to those atoms.", "Electrons between the atoms, as in an electride, count as an atom's unless the density has a maximum there.", "The values leave out spin–orbit coupling."], "structure": {"cell": {"a": 6.377}, "sites": [["Pd", "4a", 0, 0, 0], ["Pd", "4c", 0.25, 0.25, 0.25], ["Pt", "4b", 0.5, 0.5, 0.5], ["Sn", "4d", 0.75, 0.75, 0.75]], "relaxed_in": "r²SCAN", "starting_structure": "a calculated one from the Alexandria database"}, "values": {"mean_charges_e": {"Pd": -0.16, "Pt": -0.64, "Sn": 0.97}, "charges_of_unlike_sites_e": {"Pd1": -0.24, "Pd2": -0.09}, "mean_basin_volumes_Å3": {"Pd": 15.6, "Pt": 18.7, "Sn": 15.0}}, "ground_state": {"method": "r²SCAN", "program": "our DFT code", "energy_above_hull_meV_per_atom": 63, "magnetic_order": "none"}, "notes_on_the_results": {"notes": ["The remaining notes are on the crystal's structure and ground state.", "The crystal lies 63 meV per atom above another structure of this formula, one from Alexandria in space group P4/mmm."]}, "run_times": {"this_property": ["Our DFT code, r²SCAN single point with Bader charges (4 atoms, 15×15×15 k-mesh): 18 s on 4 vCPUs (Intel Xeon)."]}}